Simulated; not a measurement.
{"series": "Ions by the loss of SiH3 from PHₙ(SiH3), in the gas", "what_changes": "the number of H ligands, n", "about": "These values are gathered from the members' own records, and the series may have further members that aren't given here. A pair of members is compared in the methods that have both. The methods disagree on it if two put it in opposite orders, each by more than any stated margin, and it's otherwise too close to tell if one is within that margin. Signs are counted likewise. A percentage is null where the mean size is within the margin. Agreement between methods doesn't show that they're right.", "quantities": [{"quantity": "the threshold at 0 K of dissociative attachment, with the electron on what is lost, in eV", "methods_and_checks": ["A threshold is the least energy that an electron has to bring for the parts at rest, with no barrier or resonance calculated, and a negative one means that the step gives out energy. Single points in PySCF, in a triple-zeta basis with diffuse functions (quadruple zeta for CCSD(T)), on ωB97X-D3(BJ) structures, with a shared spin–orbit shift and, unless the value is vertical, zero-point energy. A member may never have been made. Each ion has the lowest form that any start reached. Other isomers weren't searched for, and may lie lower. Thresholds of attachment aren't checked against measurements."], "members": [{"member": "e⁻ + P(SiH3) → P + SiH3⁻", "ωB97M-V": 1.27, "PBE0-D3(BJ)": 1.38, "r²SCAN-D4": 1.35, "B2GP-PLYP-D3(BJ)": 1.35, "CCSD(T)": 1.16}, {"member": "e⁻ + PH(SiH3) → PH + SiH3⁻", "ωB97M-V": 1.44, "PBE0-D3(BJ)": 1.5, "r²SCAN-D4": 1.47, "B2GP-PLYP-D3(BJ)": 1.53, "CCSD(T)": 1.39}, {"member": "e⁻ + PH2(SiH3) → PH2 + SiH3⁻", "ωB97M-V": 1.61, "PBE0-D3(BJ)": 1.63, "r²SCAN-D4": 1.55, "B2GP-PLYP-D3(BJ)": 1.71, "CCSD(T)": 1.61}], "agreement": {"margin": 0.05, "all methods": {"on_each_member's_sign": {"agree": 3, "disagree": 0}, "on_each_pair's_order": {"agree": 3, "disagree": 0}}, "PBE0-D3(BJ) against ωB97M-V": {"on_each_member's_sign": {"agree": 3, "disagree": 0}, "on_each_pair's_order": {"agree": 3, "disagree": 0}, "mean_difference": 0.0633, "mean_absolute_difference_as_percent_of_the_mean_size": 4.4, "mean_absolute_difference_in_changes_between_members_as_percent_of_their_mean_size": 26.5}, "r²SCAN-D4 against ωB97M-V": {"on_each_member's_sign": {"agree": 3, "disagree": 0}, "on_each_pair's_order": {"agree": 3, "disagree": 0}, "mean_difference": 0.0167, "mean_absolute_difference_as_percent_of_the_mean_size": 3.9, "mean_absolute_difference_in_changes_between_members_as_percent_of_their_mean_size": 41.2}, "B2GP-PLYP-D3(BJ) against ωB97M-V": {"on_each_member's_sign": {"agree": 3, "disagree": 0}, "on_each_pair's_order": {"agree": 3, "disagree": 0}, "mean_difference": 0.09, "mean_absolute_difference_as_percent_of_the_mean_size": 6.3, "mean_absolute_difference_in_changes_between_members_as_percent_of_their_mean_size": 5.9}, "CCSD(T) against ωB97M-V": {"on_each_member's_sign": {"agree": 3, "disagree": 0}, "on_each_pair's_order": {"agree": 3, "disagree": 0}, "mean_difference": -0.0533, "mean_absolute_difference_as_percent_of_the_mean_size": 3.7, "mean_absolute_difference_in_changes_between_members_as_percent_of_their_mean_size": 32.4}}}, {"quantity": "the threshold at 0 K of dissociative ionisation, in eV", "methods_and_checks": ["A threshold is the least energy that an electron has to bring for the parts at rest, with no barrier or resonance calculated, and a negative one means that the step gives out energy. Single points in PySCF, in a triple-zeta basis with diffuse functions (quadruple zeta for CCSD(T)), on ωB97X-D3(BJ) structures, with a shared spin–orbit shift and, unless the value is vertical, zero-point energy. A member may never have been made. Each ion has the lowest form that any start reached. Other isomers weren't searched for, and may lie lower. The check that follows covers only the members that are marked as within it. On 16 measured thresholds of dissociative ionisation (of halomethanes, three hydrides and three carbonyls), ωB97M-V is off by a mean of 0.25 eV (2.1%), which passes the limit of 3% that was set beforehand, as do its trends."], "members": [{"member": "e⁻ + P(SiH3) → P⁺ + SiH3 + 2 e⁻", "ωB97M-V": 12.97, "PBE0-D3(BJ)": 13.21, "r²SCAN-D4": 13.24, "B2GP-PLYP-D3(BJ)": 12.94, "CCSD(T)": 13.02}, {"member": "e⁻ + PH(SiH3) → PH⁺ + SiH3 + 2 e⁻", "ωB97M-V": 12.85, "PBE0-D3(BJ)": 13.07, "r²SCAN-D4": 13.13, "B2GP-PLYP-D3(BJ)": 12.84, "CCSD(T)": 12.9}, {"member": "e⁻ + PH2(SiH3) → PH2⁺ + SiH3 + 2 e⁻", "ωB97M-V": 12.74, "PBE0-D3(BJ)": 12.94, "r²SCAN-D4": 12.98, "B2GP-PLYP-D3(BJ)": 12.75, "CCSD(T)": 12.77}], "agreement": {"margin": 0.05, "all methods": {"on_each_member's_sign": {"agree": 3, "disagree": 0}, "on_each_pair's_order": {"agree": 3, "disagree": 0}}, "PBE0-D3(BJ) against ωB97M-V": {"on_each_member's_sign": {"agree": 3, "disagree": 0}, "on_each_pair's_order": {"agree": 3, "disagree": 0}, "mean_difference": 0.22, "mean_absolute_difference_as_percent_of_the_mean_size": 1.7, "mean_absolute_difference_in_changes_between_members_as_percent_of_their_mean_size": 17.4}, "r²SCAN-D4 against ωB97M-V": {"on_each_member's_sign": {"agree": 3, "disagree": 0}, "on_each_pair's_order": {"agree": 3, "disagree": 0}, "mean_difference": 0.263, "mean_absolute_difference_as_percent_of_the_mean_size": 2.0, "mean_absolute_difference_in_changes_between_members_as_percent_of_their_mean_size": 17.4}, "B2GP-PLYP-D3(BJ) against ωB97M-V": {"on_each_member's_sign": {"agree": 3, "disagree": 0}, "on_each_pair's_order": {"agree": 3, "disagree": 0}, "mean_difference": -0.01, "mean_absolute_difference_as_percent_of_the_mean_size": 0.1, "mean_absolute_difference_in_changes_between_members_as_percent_of_their_mean_size": 17.4}, "CCSD(T) against ωB97M-V": {"on_each_member's_sign": {"agree": 3, "disagree": 0}, "on_each_pair's_order": {"agree": 3, "disagree": 0}, "mean_difference": 0.0433, "mean_absolute_difference_as_percent_of_the_mean_size": 0.3, "mean_absolute_difference_in_changes_between_members_as_percent_of_their_mean_size": 8.7}}}, {"quantity": "the threshold at 0 K of dissociative attachment, with the electron on what remains, in eV", "methods_and_checks": ["A threshold is the least energy that an electron has to bring for the parts at rest, with no barrier or resonance calculated, and a negative one means that the step gives out energy. Single points in PySCF, in a triple-zeta basis with diffuse functions (quadruple zeta for CCSD(T)), on ωB97X-D3(BJ) structures, with a shared spin–orbit shift and, unless the value is vertical, zero-point energy. A member may never have been made. Each ion has the lowest form that any start reached. Other isomers weren't searched for, and may lie lower. Thresholds of attachment aren't checked against measurements."], "members": [{"member": "e⁻ + P(SiH3) → P⁻ + SiH3", "ωB97M-V": 1.94, "PBE0-D3(BJ)": 1.93, "r²SCAN-D4": 1.85, "B2GP-PLYP-D3(BJ)": 1.93, "CCSD(T)": 1.86}, {"member": "e⁻ + PH(SiH3) → PH⁻ + SiH3", "ωB97M-V": 1.87, "PBE0-D3(BJ)": 1.86, "r²SCAN-D4": 1.76, "B2GP-PLYP-D3(BJ)": 1.88, "CCSD(T)": 1.8}, {"member": "e⁻ + PH2(SiH3) → PH2⁻ + SiH3", "ωB97M-V": 1.83, "PBE0-D3(BJ)": 1.81, "r²SCAN-D4": 1.69, "B2GP-PLYP-D3(BJ)": 1.85, "CCSD(T)": 1.77}], "agreement": {"margin": 0.05, "all methods": {"on_each_member's_sign": {"agree": 3, "disagree": 0}, "on_each_pair's_order": {"agree": 1, "disagree": 0, "too_close_to_tell": 2}}, "PBE0-D3(BJ) against ωB97M-V": {"on_each_member's_sign": {"agree": 3, "disagree": 0}, "on_each_pair's_order": {"agree": 2, "disagree": 0, "too_close_to_tell": 1}, "mean_difference": -0.0133, "mean_absolute_difference_as_percent_of_the_mean_size": 0.7, "mean_absolute_difference_in_changes_between_members_as_percent_of_their_mean_size": 9.1}, "r²SCAN-D4 against ωB97M-V": {"on_each_member's_sign": {"agree": 3, "disagree": 0}, "on_each_pair's_order": {"agree": 2, "disagree": 0, "too_close_to_tell": 1}, "mean_difference": -0.113, "mean_absolute_difference_as_percent_of_the_mean_size": 6.0, "mean_absolute_difference_in_changes_between_members_as_percent_of_their_mean_size": 45.5}, "B2GP-PLYP-D3(BJ) against ωB97M-V": {"on_each_member's_sign": {"agree": 3, "disagree": 0}, "on_each_pair's_order": {"agree": 1, "disagree": 0, "too_close_to_tell": 2}, "mean_difference": 0.00667, "mean_absolute_difference_as_percent_of_the_mean_size": 0.7, "mean_absolute_difference_in_changes_between_members_as_percent_of_their_mean_size": 27.3}, "CCSD(T) against ωB97M-V": {"on_each_member's_sign": {"agree": 3, "disagree": 0}, "on_each_pair's_order": {"agree": 2, "disagree": 0, "too_close_to_tell": 1}, "mean_difference": -0.07, "mean_absolute_difference_as_percent_of_the_mean_size": 3.7, "mean_absolute_difference_in_changes_between_members_as_percent_of_their_mean_size": 18.2}}}]}